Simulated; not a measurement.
{"pair": "Ar–Ni", "atomic_numbers": [18, 28], "series": ["Short-range repulsion between Ar and another atom", "Short-range repulsion between Ni and another atom"], "about": "The energy of two neutral atoms as they're pushed together, over that of the separate atoms in the same method. It sets how an ion scatters and slows in plasma etching, sputtering and implantation. Each value is that of the lowest electronic state found with the nuclei at rest. A real collision can be too fast to stay in that state, and can eject electrons, and in a solid the neighbours change the last few eV.", "method": "All-electron calculations in PySCF, spin-unrestricted, with scalar relativity (spin-free X2C), Gaussian nuclei, density fitting and no spin–orbit coupling. The basis is Dyall's uncontracted all-electron triple-zeta one, to which we added even-tempered diffuse functions, and d and f functions in its gaps. It has no counterpoise correction. Of the functionals, r²SCAN is the main one, and only ωB97M-V has a term for dispersion.", "search": "At each distance r²SCAN searched the spins and the numbers of filled σ, π, δ and φ orbitals, in the like double-zeta basis, with real orbitals and the symmetry C2v. It moved one electron at a time, tried the neighbouring distances' configurations and orbitals, and tried opposite spins on the two atoms. The other methods ranked up to twelve of its configurations within 2 eV of its lowest, in that basis. Its own lowest few and each of theirs were then run in the triple-zeta basis, where each method gives its lowest. They all start from r²SCAN's orbitals, so they can miss a state that it puts higher or lacks, as where Hartree–Fock would part the two spins further, or slide into another of the same symmetry. No solution's stability was tested, so one may be a saddle point, and too high. For each free atom, up to eight within 2 eV were run in every method. A d-block atom was also run from every high-spin filling of its s and d orbitals, and of their hybrids. Under about 100 eV, Hartree–Fock then made a like search of its own for the pair, and gives the lower of its two results. MP2 and CCSD(T) weren't run on that search's states.", "correlated_methods": "CCSD(T) is unrestricted MP2 in the triple-zeta basis, plus the difference between CCSD(T) and MP2 in the double-zeta one, without its highest empty orbitals. For the pair it's the lowest over the configurations that are lowest in r²SCAN, ωB97M-V or MP2. A run with an amplitude over 0.6 has broken down, and isn't counted, for the pair or for an atom. CCSD(T) also needs the same Hartree–Fock determinant in both bases. So under 100 eV it isn't given where a jump in the difference between their MP2 correlation energies suggests otherwise, as at about 0.2% of points. MP2 and CCSD(T) correlate the outer 34 of the 46 electrons, and are given only at distances where a gap still lies between those and the rest. In MP2 tests of four heavy pairs that freeze shallow shells, that raised the repulsion by up to 4% at 20 to 110 eV, and by up to 16% at a few eV.", "formulas": "ZBL, Kr–C and Molière aren't calculations of this pair. They're the general screened Coulomb formulas that simulators of sputtering and implantation use, with the last two on Firsov's screening length, as in SDTrimSP's manual (Mutzke et al., report IPP 2019-02).", "numerical_checks": "A sample of 89 pairs was searched again, about twice as widely. Atoms with open d shells are the hardest to search, and there is one such atom in 39 of those pairs, and two in 14. Of the sample's 1845 distances, the second search was over 0.05 eV lower at 5 (at worst by 0.08 eV, for Mg–La at 2.2 Å, or 4% of its energy of 2.11 eV), and the first at 4 (at worst by 0.12 eV, for Br–Zr at 2 Å, or 7.1% of its energy of -1.67 eV). At 24 test geometries of 12 pairs, a much finer grid, exact integrals on the same density, and dropping fewer nearly dependent functions each moved r²SCAN's repulsion by at most 0.004 eV, and at most 0.7%.", "lab_check": "This sort of pair hasn't been checked against measurements, which we have only for pairs of noble gases. Pairs of noble gases missed our check against 26 curves of 14 pairs, which were fitted to the scattering of fast beams between 1954 and 1974, and mostly come from one review (Leonas, Sov. Phys. Usp. 15, 266 (1973)). At the middles of those curves, from 0.4 to 78 eV, r²SCAN's closest approach is off by a mean 5.4% (the mark was 5%, the signed mean is +3.7% and the worst 13%), CCSD(T)'s by 5.4% and the ZBL formula's by 9.7%. In its changes between pairs, of a mean 0.61 Å, r²SCAN is off by 21% (the mark was a third), with the right sign in 219 of the 222 over 0.1 Å.", "doubts": ["Some of these results are doubtful; see the notes after them."], "free_atoms_in_r²SCAN": {"Ar": {"spin": 0, "highest_filled_level_eV": -10.71}, "Ni": {"spin": 2, "highest_filled_level_eV": -5.01}}, "energies_eV": [{"distance_Å": 0.2, "r²SCAN": 9516.8, "LDA": 9498.5, "PBE0": 9513.0, "ωB97M-V": 9517.9, "Hartree–Fock": 9523.6, "MP2": 9520.3, "CCSD(T)": 9519.5, "ZBL": 9331.2, "Kr–C": 9434.8, "Molière": 9135.1}, {"distance_Å": 0.25, "r²SCAN": 5929.1, "LDA": 5914.1, "PBE0": 5926.3, "ωB97M-V": 5930.4, "Hartree–Fock": 5934.9, "MP2": 5932.3, "CCSD(T)": 5931.5, "ZBL": 5790.4, "Kr–C": 5927.6, "Molière": 5843.7}, {"distance_Å": 0.3, "r²SCAN": 3830.1, "LDA": 3817.5, "PBE0": 3828.1, "ωB97M-V": 3831.6, "Hartree–Fock": 3836.6, "MP2": 3832.5, "CCSD(T)": 3832.2, "ZBL": 3800.5, "Kr–C": 3939.7, "Molière": 3989.8}, {"distance_Å": 0.35, "r²SCAN": 2564.4, "LDA": 2554.0, "PBE0": 2562.6, "ωB97M-V": 2565.8, "Hartree–Fock": 2568.3, "MP2": 2566.0, "CCSD(T)": 2565.5, "ZBL": 2600.3, "Kr–C": 2724.5, "Molière": 2851.9}, {"distance_Å": 0.4, "r²SCAN": 1788.2, "LDA": 1779.4, "PBE0": 1786.7, "ωB97M-V": 1789.6, "Hartree–Fock": 1791.2, "MP2": 1789.6, "CCSD(T)": 1789.0, "ZBL": 1837.8, "Kr–C": 1941.4, "Molière": 2107.0}, {"distance_Å": 0.45, "r²SCAN": 1296.6, "LDA": 1289.2, "PBE0": 1295.5, "ωB97M-V": 1298.1, "Hartree–Fock": 1299.6, "MP2": 1298.2, "CCSD(T)": 1297.5, "ZBL": 1333.4, "Kr–C": 1416.8, "Molière": 1594.9}, {"distance_Å": 0.5, "r²SCAN": 967.7, "LDA": 961.0, "PBE0": 966.8, "ωB97M-V": 968.6, "Hartree–Fock": 971.4, "MP2": 968.8, "CCSD(T)": 968.4, "ZBL": 988.6, "Kr–C": 1054.4, "Molière": 1229.4}, {"distance_Å": 0.6, "r²SCAN": 527.9, "LDA": 522.8, "PBE0": 527.7, "ωB97M-V": 528.9, "Hartree–Fock": 532.7, "MP2": 528.0, "CCSD(T)": 528.5, "ZBL": 571.8, "Kr–C": 612.5, "Molière": 759.1}, {"distance_Å": 0.7, "r²SCAN": 287.6, "LDA": 283.8, "PBE0": 287.7, "ωB97M-V": 288.6, "Hartree–Fock": 292.1, "MP2": 287.3, "CCSD(T)": 288.0, "ZBL": 348.4, "Kr–C": 374.0, "Molière": 485.4}, {"distance_Å": 0.8, "r²SCAN": 165.0, "LDA": 161.7, "PBE0": 165.2, "ωB97M-V": 166.0, "Hartree–Fock": 169.9, "MP2": 164.3, "CCSD(T)": 165.3, "ZBL": 220.6, "Kr–C": 237.3, "Molière": 317.8}, {"distance_Å": 0.9, "r²SCAN": 99.82, "LDA": 96.86, "PBE0": 100.1, "ωB97M-V": 100.9, "Hartree–Fock": 105.4, "MP2": 98.82, "CCSD(T)": 100.1, "ZBL": 143.8, "Kr–C": 155.1, "Molière": 211.6}, {"distance_Å": 1.0, "r²SCAN": 62.77, "LDA": 60.04, "PBE0": 63.11, "ωB97M-V": 63.77, "Hartree–Fock": 68.88, "MP2": 61.56, "CCSD(T)": 63.23, "ZBL": 96.1, "Kr–C": 103.8, "Molière": 142.7}, {"distance_Å": 1.1, "r²SCAN": 40.06, "LDA": 37.54, "PBE0": 40.46, "ωB97M-V": 41.02, "Hartree–Fock": 46.57, "MP2": 38.64, "CCSD(T)": 40.64, "ZBL": 65.5, "Kr–C": 70.72, "Molière": 97.29}, {"distance_Å": 1.2, "r²SCAN": 25.43, "LDA": 23.09, "PBE0": 25.86, "ωB97M-V": 26.34, "Hartree–Fock": 32.12, "MP2": 23.75, "CCSD(T)": 26.04, "ZBL": 45.44, "Kr–C": 48.88, "Molière": 66.87}, {"distance_Å": 1.3, "r²SCAN": 15.91, "LDA": 13.73, "PBE0": 16.34, "ωB97M-V": 16.74, "Hartree–Fock": 22.56, "MP2": 14.0, "CCSD(T)": 16.46, "ZBL": 32.02, "Kr–C": 34.17, "Molière": 46.28}, {"distance_Å": 1.4, "r²SCAN": 9.806, "LDA": 7.77, "PBE0": 10.21, "ωB97M-V": 10.52, "Hartree–Fock": 16.11, "MP2": 7.755, "CCSD(T)": 10.25, "ZBL": 22.89, "Kr–C": 24.1, "Molière": 32.22}, {"distance_Å": 1.5, "r²SCAN": 5.983, "LDA": 4.077, "PBE0": 6.353, "ωB97M-V": 6.579, "Hartree–Fock": 11.28, "MP2": 3.96, "CCSD(T)": 6.322, "ZBL": 16.57, "Kr–C": 17.13, "Molière": 22.55}, {"distance_Å": 1.6, "r²SCAN": 3.662, "LDA": 1.875, "PBE0": 3.996, "ωB97M-V": 4.144, "Hartree–Fock": 8.111, "MP2": 1.992, "CCSD(T)": 3.939, "ZBL": 12.15, "Kr–C": 12.25, "Molière": 15.85}, {"distance_Å": 1.8, "r²SCAN": 1.536, "LDA": -0.015, "PBE0": 1.744, "ωB97M-V": 1.849, "Hartree–Fock": 4.522, "MP2": 1.894, "CCSD(T)": 1.829, "ZBL": 6.75, "Kr–C": 6.354, "Molière": 7.923}, {"distance_Å": 2.0, "r²SCAN": 0.698, "LDA": -0.363, "PBE0": 0.832, "ωB97M-V": 0.93, "Hartree–Fock": 2.636, "MP2": 0.869, "ZBL": 3.896, "Kr–C": 3.346, "Molière": 4.009}, {"distance_Å": 2.2, "r²SCAN": 0.28, "LDA": -0.2, "PBE0": 0.383, "ωB97M-V": 0.439, "Hartree–Fock": 1.654, "MP2": 0.271, "CCSD(T)": 0.475, "ZBL": 2.321, "Kr–C": 1.782, "Molière": 2.049}, {"distance_Å": 2.4, "r²SCAN": 0.123, "LDA": -0.186, "PBE0": 0.202, "ωB97M-V": 0.235, "Hartree–Fock": 1.088, "MP2": 0.125, "CCSD(T)": 0.317, "ZBL": 1.419, "Kr–C": 0.957, "Molière": 1.056}, {"distance_Å": 2.6, "r²SCAN": 0.058, "LDA": -0.178, "PBE0": 0.119, "ωB97M-V": 0.143, "Hartree–Fock": 0.727, "MP2": 0.054, "CCSD(T)": 0.276, "ZBL": 0.886, "Kr–C": 0.518, "Molière": 0.548}, {"distance_Å": 2.8, "r²SCAN": 0.026, "LDA": -0.152, "PBE0": 0.07, "ωB97M-V": 0.097, "Hartree–Fock": 0.485, "MP2": 0.01, "ZBL": 0.562, "Kr–C": 0.282, "Molière": 0.286}], "closest_approach": {"about": "The turning point of a head-on collision with that energy in the centre-of-mass frame, by interpolating each method's energies.", "values": [{"energy_eV": 1, "distance_Å": {"r²SCAN": 1.91, "LDA": 1.66, "PBE0": 1.95, "ωB97M-V": 1.979, "Hartree–Fock": 2.441, "MP2": 1.971, "ZBL": 2.548, "Kr–C": 2.386, "Molière": 2.417}, "formulas'_errors_in_%_of_r²SCAN's_distance": {"ZBL": 33.4, "Kr–C": 24.9, "Molière": 26.5}, "of_the_methods_but_Hartree–Fock": {"spread_in_%_of_r²SCAN's_distance": 16.7, "against_ZBL": "all stop the atoms closer together"}}, {"energy_eV": 3, "distance_Å": {"r²SCAN": 1.643, "LDA": 1.542, "PBE0": 1.666, "ωB97M-V": 1.676, "Hartree–Fock": 1.95, "MP2": 1.533, "CCSD(T)": 1.665, "ZBL": 2.1, "Kr–C": 2.034, "Molière": 2.086}, "formulas'_errors_in_%_of_r²SCAN's_distance": {"ZBL": 27.7, "Kr–C": 23.8, "Molière": 26.9}, "of_the_methods_but_Hartree–Fock": {"spread_in_%_of_r²SCAN's_distance": 8.7, "against_ZBL": "all stop the atoms closer together"}}, {"energy_eV": 10, "distance_Å": {"r²SCAN": 1.396, "LDA": 1.357, "PBE0": 1.404, "ωB97M-V": 1.411, "Hartree–Fock": 1.536, "MP2": 1.358, "CCSD(T)": 1.405, "ZBL": 1.665, "Kr–C": 1.661, "Molière": 1.732}, "formulas'_errors_in_%_of_r²SCAN's_distance": {"ZBL": 19.2, "Kr–C": 19.0, "Molière": 24.1}, "of_the_methods_but_Hartree–Fock": {"spread_in_%_of_r²SCAN's_distance": 3.9, "against_ZBL": "all stop the atoms closer together"}}, {"energy_eV": 30, "distance_Å": {"r²SCAN": 1.164, "LDA": 1.147, "PBE0": 1.167, "ωB97M-V": 1.171, "Hartree–Fock": 1.219, "MP2": 1.153, "CCSD(T)": 1.168, "ZBL": 1.319, "Kr–C": 1.337, "Molière": 1.42}, "formulas'_errors_in_%_of_r²SCAN's_distance": {"ZBL": 13.3, "Kr–C": 14.9, "Molière": 22.0}, "of_the_methods_but_Hartree–Fock": {"spread_in_%_of_r²SCAN's_distance": 2.1, "against_ZBL": "all stop the atoms closer together"}}, {"energy_eV": 100, "distance_Å": {"r²SCAN": 0.9, "LDA": 0.894, "PBE0": 0.9, "ωB97M-V": 0.902, "Hartree–Fock": 0.912, "MP2": 0.898, "CCSD(T)": 0.9, "ZBL": 0.99, "Kr–C": 1.01, "Molière": 1.093}, "formulas'_errors_in_%_of_r²SCAN's_distance": {"ZBL": 10.0, "Kr–C": 12.2, "Molière": 21.5}, "of_the_methods_but_Hartree–Fock": {"spread_in_%_of_r²SCAN's_distance": 0.9, "against_ZBL": "all stop the atoms closer together"}}, {"energy_eV": 300, "distance_Å": {"r²SCAN": 0.693, "LDA": 0.691, "PBE0": 0.693, "ωB97M-V": 0.693, "Hartree–Fock": 0.695, "MP2": 0.693, "CCSD(T)": 0.693, "ZBL": 0.732, "Kr–C": 0.748, "Molière": 0.814}, "formulas'_errors_in_%_of_r²SCAN's_distance": {"ZBL": 5.6, "Kr–C": 7.9, "Molière": 17.5}, "of_the_methods_but_Hartree–Fock": {"spread_in_%_of_r²SCAN's_distance": 0.4, "against_ZBL": "all stop the atoms closer together"}}, {"energy_eV": 1000, "distance_Å": {"r²SCAN": 0.4945, "LDA": 0.4933, "PBE0": 0.4943, "ωB97M-V": 0.4946, "Hartree–Fock": 0.4951, "MP2": 0.4947, "CCSD(T)": 0.4946, "ZBL": 0.498, "Kr–C": 0.509, "Molière": 0.542}, "formulas'_errors_in_%_of_r²SCAN's_distance": {"ZBL": 0.7, "Kr–C": 3.0, "Molière": 9.6}, "of_the_methods_but_Hartree–Fock": {"spread_in_%_of_r²SCAN's_distance": 0.3, "against_ZBL": "all stop the atoms closer together"}}, {"energy_eV": 3000, "distance_Å": {"r²SCAN": 0.3298, "LDA": 0.3294, "PBE0": 0.3298, "ωB97M-V": 0.3299, "Hartree–Fock": 0.33, "MP2": 0.3299, "CCSD(T)": 0.3299, "ZBL": 0.3306, "Kr–C": 0.3365, "Molière": 0.3421}, "formulas'_errors_in_%_of_r²SCAN's_distance": {"ZBL": 0.2, "Kr–C": 2.0, "Molière": 3.7}, "of_the_methods_but_Hartree–Fock": {"spread_in_%_of_r²SCAN's_distance": 0.2, "against_ZBL": "all stop the atoms closer together"}}]}, "momentum_transfer_cross_section": {"about": "The classical scattering integral of 1 − cos θ over the impact area, at that energy in the centre-of-mass frame, by our own quadrature. A calculated curve counts only where it's positive, so the pair's attraction is left out. The nuclear stopping is the energy that the moving atom loses to one at rest, integrated over the impact area, and so is that area times half its loss in a head-on collision. It's for the elements' mean masses, and leaves out electronic stopping.", "values": [{"energy_eV": 100, "area_Å²": {"r²SCAN": 3.0, "LDA": 2.97, "PBE0": 3.01, "ωB97M-V": 3.02, "Hartree–Fock": 3.13, "MP2": 2.99, "CCSD(T)": 3.01, "ZBL": 3.68, "Kr–C": 3.83, "Molière": 4.43}, "formulas'_errors_in_%_of_r²SCAN's_area": {"ZBL": 22.7, "Kr–C": 27.6, "Molière": 47.6}, "nuclear_stopping": {"Ar on Ni": {"energy_in_the_laboratory_eV": 168, "eV_Å²": {"r²SCAN": 243.0, "ZBL": 298.0}}, "Ni on Ar": {"energy_in_the_laboratory_eV": 247, "eV_Å²": {"r²SCAN": 357.0, "ZBL": 438.0}}}}, {"energy_eV": 300, "area_Å²": {"r²SCAN": 1.8, "LDA": 1.79, "PBE0": 1.8, "ωB97M-V": 1.81, "Hartree–Fock": 1.82, "MP2": 1.8, "CCSD(T)": 1.8, "ZBL": 2.08, "Kr–C": 2.18, "Molière": 2.58}, "formulas'_errors_in_%_of_r²SCAN's_area": {"ZBL": 15.7, "Kr–C": 20.8, "Molière": 43.2}, "nuclear_stopping": {"Ar on Ni": {"energy_in_the_laboratory_eV": 504, "eV_Å²": {"r²SCAN": 438.0, "ZBL": 506.0}}, "Ni on Ar": {"energy_in_the_laboratory_eV": 741, "eV_Å²": {"r²SCAN": 643.0, "ZBL": 744.0}}}}, {"energy_eV": 1000, "area_Å²": {"r²SCAN": 0.969, "LDA": 0.966, "PBE0": 0.969, "ωB97M-V": 0.97, "Hartree–Fock": 0.97, "MP2": 0.971, "CCSD(T)": 0.97, "ZBL": 1.01, "Kr–C": 1.06, "Molière": 1.23}, "formulas'_errors_in_%_of_r²SCAN's_area": {"ZBL": 4.4, "Kr–C": 9.2, "Molière": 27.1}, "nuclear_stopping": {"Ar on Ni": {"energy_in_the_laboratory_eV": 1681, "eV_Å²": {"r²SCAN": 785.0, "ZBL": 820.0}}, "Ni on Ar": {"energy_in_the_laboratory_eV": 2469, "eV_Å²": {"r²SCAN": 1150.0, "ZBL": 1200.0}}}}, {"energy_eV": 3000, "area_Å²": {"r²SCAN": 0.465, "LDA": 0.464, "PBE0": 0.465, "ωB97M-V": 0.465, "Hartree–Fock": 0.465, "MP2": 0.465, "CCSD(T)": 0.465, "ZBL": 0.471, "Kr–C": 0.491, "Molière": 0.533}, "formulas'_errors_in_%_of_r²SCAN's_area": {"ZBL": 1.3, "Kr–C": 5.6, "Molière": 14.6}, "nuclear_stopping": {"Ar on Ni": {"energy_in_the_laboratory_eV": 5042, "eV_Å²": {"r²SCAN": 1130.0, "ZBL": 1140.0}}, "Ni on Ar": {"energy_in_the_laboratory_eV": 7408, "eV_Å²": {"r²SCAN": 1660.0, "ZBL": 1680.0}}}}]}, "electronic_states": {"about": "In r²SCAN. The screening is the energy as a share of the bare nuclei's repulsion. The spin is the excess of electrons with one spin over those with the other, or 2S. Where S² is well over S(S + 1), the determinant mixes several spin states, and its spin needn't be the true ground state's. Other methods' spins are given where their lowest configuration's differs. A dipole is positive if the second atom's end is. The next configuration's energy is over the lowest's, and is given only where one that was run lies within 1 eV. It has to differ in its numbers of σ, π, δ or φ electrons, or of doubly filled orbitals.", "values": [{"distance_Å": 0.2, "screening": 0.262, "electrons": "21 σ, 20 π, 5 δ", "spin": 2, "S²": 2.01, "highest_filled_level_eV": -3.91, "dipole_D": 1.04, "starts_tried": 16}, {"distance_Å": 0.25, "screening": 0.204, "electrons": "20 σ, 22 π, 4 δ", "spin": 2, "S²": 2.0, "highest_filled_level_eV": -2.41, "dipole_D": -4.64, "next_configuration_eV": 0.79, "starts_tried": 17}, {"distance_Å": 0.3, "screening": 0.158, "electrons": "20 σ, 22 π, 4 δ", "spin": 2, "S²": 2.01, "highest_filled_level_eV": -3.89, "dipole_D": -4.09, "starts_tried": 11}, {"distance_Å": 0.35, "screening": 0.124, "electrons": "20 σ, 22 π, 4 δ", "spin": 2, "S²": 2.01, "highest_filled_level_eV": -3.52, "dipole_D": -4.06, "starts_tried": 10}, {"distance_Å": 0.4, "screening": 0.0986, "electrons": "20 σ, 22 π, 4 δ", "spin": 2, "S²": 2.01, "highest_filled_level_eV": -3.26, "dipole_D": -4.08, "starts_tried": 13}, {"distance_Å": 0.45, "screening": 0.0804, "electrons": "20 σ, 22 π, 4 δ", "spin": 2, "S²": 2.01, "highest_filled_level_eV": -3.06, "dipole_D": -3.98, "next_configuration_eV": 0.8, "starts_tried": 14}, {"distance_Å": 0.5, "screening": 0.0667, "electrons": "22 σ, 20 π, 4 δ", "spin": 0, "S²": 0.0, "highest_filled_level_eV": -2.79, "dipole_D": -1.94, "spin_in_other_methods": {"Hartree–Fock": 2}, "next_configuration_eV": 0.18, "starts_tried": 9}, {"distance_Å": 0.6, "screening": 0.0436, "electrons": "22 σ, 20 π, 4 δ", "spin": 0, "S²": 0.0, "highest_filled_level_eV": -4.9, "dipole_D": -2.78, "starts_tried": 6}, {"distance_Å": 0.7, "screening": 0.0277, "electrons": "22 σ, 20 π, 4 δ", "spin": 0, "S²": 0.0, "highest_filled_level_eV": -5.21, "dipole_D": -1.85, "starts_tried": 6}, {"distance_Å": 0.8, "screening": 0.0182, "electrons": "22 σ, 20 π, 4 δ", "spin": 0, "S²": 0.0, "highest_filled_level_eV": -5.73, "dipole_D": -0.18, "starts_tried": 5}, {"distance_Å": 0.9, "screening": 0.0124, "electrons": "22 σ, 20 π, 4 δ", "spin": 0, "S²": 0.0, "highest_filled_level_eV": -6.35, "dipole_D": 1.18, "starts_tried": 5}, {"distance_Å": 1.0, "screening": 0.00865, "electrons": "22 σ, 20 π, 4 δ", "spin": 0, "S²": 0.0, "highest_filled_level_eV": -6.85, "dipole_D": 1.96, "starts_tried": 5}, {"distance_Å": 1.1, "screening": 0.00607, "electrons": "22 σ, 20 π, 4 δ", "spin": 0, "S²": 0.0, "highest_filled_level_eV": -6.44, "dipole_D": 2.17, "starts_tried": 5}, {"distance_Å": 1.2, "screening": 0.0042, "electrons": "22 σ, 20 π, 4 δ", "spin": 0, "S²": 0.0, "highest_filled_level_eV": -5.9, "dipole_D": 2.06, "starts_tried": 6}, {"distance_Å": 1.3, "screening": 0.00285, "electrons": "22 σ, 20 π, 4 δ", "spin": 0, "S²": 0.0, "highest_filled_level_eV": -5.43, "dipole_D": 1.76, "starts_tried": 11}, {"distance_Å": 1.4, "screening": 0.00189, "electrons": "22 σ, 20 π, 4 δ", "spin": 0, "S²": 0.0, "highest_filled_level_eV": -4.88, "dipole_D": 1.38, "spin_in_other_methods": {"Hartree–Fock": 2}, "starts_tried": 12}, {"distance_Å": 1.5, "screening": 0.00124, "electrons": "22 σ, 20 π, 4 δ", "spin": 0, "S²": 0.0, "highest_filled_level_eV": -4.27, "dipole_D": 0.96, "spin_in_other_methods": {"Hartree–Fock": 2}, "starts_tried": 12}, {"distance_Å": 1.6, "screening": 0.000807, "electrons": "22 σ, 20 π, 4 δ", "spin": 0, "S²": 0.0, "highest_filled_level_eV": -3.83, "dipole_D": 0.54, "spin_in_other_methods": {"Hartree–Fock": 2}, "starts_tried": 12}, {"distance_Å": 1.8, "screening": 0.000381, "electrons": "22 σ, 20 π, 4 δ", "spin": 0, "S²": 0.25, "highest_filled_level_eV": -3.36, "dipole_D": -0.61, "spin_in_other_methods": {"Hartree–Fock": 2}, "next_configuration_eV": 0.29, "starts_tried": 16}, {"distance_Å": 2.0, "screening": 0.000192, "electrons": "23 σ, 20 π, 3 δ", "spin": 2, "S²": 2.01, "highest_filled_level_eV": -4.23, "dipole_D": -2.72, "spin_in_other_methods": {"LDA": 0}, "next_configuration_eV": 0.08, "starts_tried": 20}, {"distance_Å": 2.2, "screening": 8.49e-05, "electrons": "23 σ, 20 π, 3 δ", "spin": 2, "S²": 2.01, "highest_filled_level_eV": -4.31, "dipole_D": -2.44, "spin_in_other_methods": {"LDA": 0}, "next_configuration_eV": 0.18, "starts_tried": 18}, {"distance_Å": 2.4, "screening": 4.07e-05, "electrons": "23 σ, 20 π, 3 δ", "spin": 2, "S²": 2.01, "highest_filled_level_eV": -4.31, "dipole_D": -2.06, "next_configuration_eV": 0.16, "starts_tried": 19}, {"distance_Å": 2.6, "screening": 2.09e-05, "electrons": "23 σ, 20 π, 3 δ", "spin": 2, "S²": 2.01, "highest_filled_level_eV": -4.42, "dipole_D": -1.64, "next_configuration_eV": 0.12, "starts_tried": 19}, {"distance_Å": 2.8, "screening": 1.01e-05, "electrons": "23 σ, 20 π, 3 δ", "spin": 2, "S²": 2.01, "highest_filled_level_eV": -4.56, "dipole_D": -1.25, "next_configuration_eV": 0.08, "starts_tried": 24}]}, "convergence_with_the_basis": [{"distance_Å": 0.35, "r²SCAN_eV": {"double_zeta": 2597.5, "triple_zeta": 2564.4, "quadruple_zeta": 2562.5}, "triple_over_quadruple_in_%": 0.1}, {"distance_Å": 0.7, "r²SCAN_eV": {"double_zeta": 292.2, "triple_zeta": 287.6, "quadruple_zeta": 287.3}, "triple_over_quadruple_in_%": 0.1}, {"distance_Å": 1.2, "r²SCAN_eV": {"double_zeta": 26.52, "triple_zeta": 25.43, "quadruple_zeta": 25.36}, "triple_over_quadruple_in_%": 0.3}, {"distance_Å": 1.6, "r²SCAN_eV": {"double_zeta": 3.847, "triple_zeta": 3.662, "quadruple_zeta": 3.634}, "triple_over_quadruple_in_%": 0.8}], "against_VASP": {"about": "How close VASP's PAW files can come. These are other runs than those above: r²SCAN without spin and with Fermi smearing of 0.3 eV, for the pair and its atoms, so that both codes treat spin and occupations alike. The values are free energies. VASP had its PBE-made files, a cubic box of 11 Å and the stated cutoff. Its error is against PySCF with all electrons, and includes those of its frozen cores, its overlapping spheres, its cutoff and its box, and that of PySCF's basis. The box's reached 3.5% in tests with Cs, at 3 eV. VASP's error is given as a percentage only where the all-electron repulsion is over 3 eV. A null is a run that didn't converge or finish, as VASP's may not where its spheres overlap far.", "values": [{"distance_Å": 0.8, "all_electrons_eV": 164.7, "VASP_eV": {"Ar and Ni at 400 eV": 132.4, "Ar and Ni_pv at 400 eV": 141.8, "Ar_GW and Ni_sv_GW at 900 eV": 159.6}, "error_in_%": {"Ar and Ni at 400 eV": -19.6, "Ar and Ni_pv at 400 eV": -13.9, "Ar_GW and Ni_sv_GW at 900 eV": -3.1}}, {"distance_Å": 0.9, "all_electrons_eV": 99.53, "VASP_eV": {"Ar and Ni at 400 eV": 93.44, "Ar and Ni_pv at 400 eV": 94.06, "Ar_GW and Ni_sv_GW at 900 eV": 95.04}, "error_in_%": {"Ar and Ni at 400 eV": -6.1, "Ar and Ni_pv at 400 eV": -5.5, "Ar_GW and Ni_sv_GW at 900 eV": -4.5}}, {"distance_Å": 1.0, "all_electrons_eV": 62.48, "VASP_eV": {"Ar and Ni at 400 eV": 65.97, "Ar and Ni_pv at 400 eV": 63.33, "Ar_GW and Ni_sv_GW at 900 eV": 60.75}, "error_in_%": {"Ar and Ni at 400 eV": 5.6, "Ar and Ni_pv at 400 eV": 1.4, "Ar_GW and Ni_sv_GW at 900 eV": -2.8}}, {"distance_Å": 1.1, "all_electrons_eV": 39.76, "VASP_eV": {"Ar and Ni at 400 eV": 44.56, "Ar and Ni_pv at 400 eV": 41.89, "Ar_GW and Ni_sv_GW at 900 eV": 40.45}, "error_in_%": {"Ar and Ni at 400 eV": 12.1, "Ar and Ni_pv at 400 eV": 5.4, "Ar_GW and Ni_sv_GW at 900 eV": 1.7}}, {"distance_Å": 1.2, "all_electrons_eV": 25.14, "VASP_eV": {"Ar and Ni at 400 eV": 28.47, "Ar and Ni_pv at 400 eV": 26.79, "Ar_GW and Ni_sv_GW at 900 eV": 26.61}, "error_in_%": {"Ar and Ni at 400 eV": 13.3, "Ar and Ni_pv at 400 eV": 6.6, "Ar_GW and Ni_sv_GW at 900 eV": 5.9}}, {"distance_Å": 1.3, "all_electrons_eV": 15.62, "VASP_eV": {"Ar and Ni at 400 eV": 17.44, "Ar and Ni_pv at 400 eV": 16.57, "Ar_GW and Ni_sv_GW at 900 eV": 16.79}, "error_in_%": {"Ar and Ni at 400 eV": 11.7, "Ar and Ni_pv at 400 eV": 6.1, "Ar_GW and Ni_sv_GW at 900 eV": 7.5}}, {"distance_Å": 1.4, "all_electrons_eV": 9.497, "VASP_eV": {"Ar and Ni at 400 eV": 10.41, "Ar and Ni_pv at 400 eV": 9.996, "Ar_GW and Ni_sv_GW at 900 eV": 10.13}, "error_in_%": {"Ar and Ni at 400 eV": 9.6, "Ar and Ni_pv at 400 eV": 5.3, "Ar_GW and Ni_sv_GW at 900 eV": 6.6}}, {"distance_Å": 1.5, "all_electrons_eV": 5.648, "VASP_eV": {"Ar and Ni at 400 eV": 6.109, "Ar and Ni_pv at 400 eV": 5.919, "Ar_GW and Ni_sv_GW at 900 eV": 5.898}, "error_in_%": {"Ar and Ni at 400 eV": 8.2, "Ar and Ni_pv at 400 eV": 4.8, "Ar_GW and Ni_sv_GW at 900 eV": 4.4}}, {"distance_Å": 1.6, "all_electrons_eV": 3.283, "VASP_eV": {"Ar and Ni at 400 eV": 3.536, "Ar and Ni_pv at 400 eV": 3.434, "Ar_GW and Ni_sv_GW at 900 eV": 3.364}, "error_in_%": {"Ar and Ni at 400 eV": 7.7, "Ar and Ni_pv at 400 eV": 4.6, "Ar_GW and Ni_sv_GW at 900 eV": 2.5}}, {"distance_Å": 1.8, "all_electrons_eV": 1.043, "VASP_eV": {"Ar and Ni at 400 eV": 1.129, "Ar and Ni_pv at 400 eV": 1.094, "Ar_GW and Ni_sv_GW at 900 eV": 1.047}}, {"distance_Å": 2.0, "all_electrons_eV": 0.328, "VASP_eV": {"Ar and Ni at 400 eV": 0.358, "Ar and Ni_pv at 400 eV": 0.341, "Ar_GW and Ni_sv_GW at 900 eV": 0.323}}]}, "notes_on_the_results": {"doubts": ["The free Ni atom was run several times, for different pairs, and ended in determinants within 0.001 eV of each other, which differ in how its open shell is filled. Their highest filled levels run from -5.02 to -4.99 eV, so that level is unsure by 0.6%.", "CCSD(T) isn't given at 2 Å, where it probably missed its lowest state.", "At 1.8, 2.4, 2.6 Å a coupled-cluster amplitude is over 0.25, so one determinant describes the pair poorly, and MP2 and CCSD(T) are less sure there.", "At 1.3, 1.4, 1.5, 1.6 Å MP2 is over 1.5 eV and over 10% from CCSD(T), so its second order isn't enough there."]}, "run_times": ["a free atom's levels in PySCF, in r²SCAN and then Hartree–Fock, to choose its frozen core, 2 runs (1 atoms): 3 to 14 s each on 16 vCPUs (AMD EPYC).", "all-electron runs of a free atom in PySCF: a search of its configurations in r²SCAN, and then LDA, PBE0, ωB97M-V, Hartree–Fock, MP2 and CCSD(T), 2 runs (1 atoms): 12 to 123 s each on 16 vCPUs (AMD EPYC).", "all-electron runs of the pair at each distance in PySCF: a search of its configurations in r²SCAN, and then LDA, PBE0, ωB97M-V, Hartree–Fock, MP2 and CCSD(T) (2 atoms): 2,234 s on 32 vCPUs (Intel Xeon).", "a search of the pair's configurations, in all-electron Hartree–Fock in PySCF (2 atoms): 518 s on 16 vCPUs (AMD EPYC).", "all-electron runs of a free atom in PySCF, from each high-spin filling of its s and d orbitals: r²SCAN, LDA, PBE0, ωB97M-V, Hartree–Fock, MP2 and CCSD(T) (1 atoms): 142 s on 16 vCPUs (AMD EPYC).", "all-electron r²SCAN single points without spin in PySCF, of the pair and its atoms (2 atoms): 91 s on 16 vCPUs (AMD EPYC)."]}